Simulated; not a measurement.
{"formula": "Cs4YAc3O8", "space_group": "R-3m", "property": "spin–orbit splittings at the band edges", "method": {"name": "r²SCAN with spin–orbit coupling", "program": "dft", "known_error": "In our tests on 11 semiconductors with no atom heavier than tellurium, r²SCAN's split-off energies were typically 5% under the measured ones (in Carrier and Wei, arXiv:cond-mat/0403409), while its gaps are usually too narrow, and its spin splittings have had only one test against measurement (Sakano et al., arXiv:1205.3005)."}, "notes": ["The bands, and so the gap, were made self-consistent with spin–orbit coupling, with no atom moved.", "The crystal has an inversion, which with time reversal keeps every level twofold, so no band's spins are split.", "The remaining notes are on the crystal's structure and ground state.", "The gap in r²SCAN is typically 20 to 30% too narrow, by our tests.", "With spin–orbit coupling a gap in r²SCAN is usually too narrow, so it needn't be nearer the real one than the gap without."], "structure": {"cell": {"a": 7.614, "c": 20.787}, "sites": [["Cs", "3a", 0, 0, 0], ["Cs", "9e", 0.5, 0, 0], ["Y", "3b", 0, 0, 0.5], ["Ac", "9d", 0.5, 0, 0.5], ["O", "6c", 0, 0, 0.2255], ["O", "18h", 0.1567, 0.8433, 0.5569]], "relaxed_in": "r²SCAN", "starting_structure": "a calculated one from the Alexandria database"}, "values": {"r²SCAN_gap_without_the_coupling_eV": 2.62, "r²SCAN_gap_with_the_coupling_eV": 2.36, "valence_top_at": "Γ", "conduction_bottom_at": "Γ", "valence_spin_splitting_meV": 0, "valence_spin_splitting_coefficient_α_eV_Å": 0, "conduction_spin_splitting_meV": 0, "conduction_spin_splitting_coefficient_α_eV_Å": 0}, "ground_state": {"method": "r²SCAN", "program": "dft", "energy_above_hull_meV_per_atom": 27, "magnetic_order": "none"}, "notes_on_the_results": {"notes": ["Without the coupling, the conduction edge at Γ has three levels within 258 meV. With it, the second pair of levels there lies 1.8 meV higher than the first, and the third 258 meV higher. The closest fit to one threefold level has a split-off energy of 2.7 meV. That doesn't count as a value, since they may be unrelated f levels of Ac.", "Without the coupling, the valence edge isn't a threefold level that lies clear of the other bands, so it gets no split-off energy."]}, "run_times": {"this_property": ["r²SCAN+SOC single point with band energies (16 atoms, 3×3×3 k-mesh, with a search for the band edges over many further k-points): 4.2 min on 16 vCPUs (Intel Xeon)."]}}